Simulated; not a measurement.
{"formula": "Li3Pb", "space_group": "Fm-3m", "property": "Bader charges", "method": {"name": "r²SCAN, with Bader's analysis of the density", "program": "our DFT code", "known_error": "In our tests on over 100 crystals, our DFT code's and VASP's mean charges of an element differed by 0.01 e in the median, and by about 0.3 e at most, in perchlorates, where our DFT code's match a calculation with all the electrons."}, "notes": ["A Bader charge is not an oxidation state: in a salt it's usually smaller, and in an alloy it also counts how the atoms share the space.", "Our own script averages the atoms' charges, and gives any maximum of the density on a bond between two like atoms of a non-metal or metalloid to those atoms.", "Electrons between the atoms, as in an electride, count as an atom's unless the density has a maximum there.", "The values leave out spin–orbit coupling."], "structure": {"cell": {"a": 6.665}, "sites": [["Li", "4a", 0, 0, 0], ["Li", "8c", 0.25, 0.25, 0.25], ["Pb", "4b", 0.5, 0.5, 0.5]], "relaxed_in": "r²SCAN", "starting_structure": "a measured one from the Crystallography Open Database"}, "values": {"mean_charges_e": {"Li": 0.85, "Pb": -2.54}, "mean_basin_volumes_Å3": {"Li": 4.1, "Pb": 61.8}}, "ground_state": {"method": "r²SCAN", "program": "our DFT code", "energy_above_hull_meV_per_atom": 1, "magnetic_order": "none"}, "run_times": {"this_property": ["Our DFT code, r²SCAN single point with Bader charges (4 atoms, 14×14×14 k-mesh): 5 s on 4 vCPUs (AMD EPYC)."]}}